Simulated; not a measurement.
{"formula": "Y5Pt2Bi", "space_group": "I4/mcm", "property": "orbital make-up of the electronic states", "method": {"name": "r²SCAN, with Löwdin's projections of the states", "program": "our DFT code", "known_error": "In our tests on 61 crystals, our DFT code and VASP agreed within 0.05 eV on a centre and 1 point on a share nine times in ten, but another choice of orbitals often changes a share by 10 to 60% of itself, and typically moves a centre by 0.1 eV, or by 0.3 for an early metal's d and 0.7 for a metal's p."}, "notes": ["Our DFT code projects the states on free atoms' orbitals, made orthogonal by Löwdin's method, and our own script averages over energy, so counts and shares are approximate.", "A shell's centre is the mean energy of the middle 80% of its filled states, over all its element's atoms, and its marks are the means around their 10% and 90% points. Its count includes its share of the bonds, so a formally empty shell has one too.", "Energies are from the Fermi level, and states are counted down to −12 eV, or −17 for Y 4d, Bi 6s and Bi 6p. A shell may have gaps between its marks, so its centre is a mean and needn't be a level. Weight in a distant band can pull a mark far out, and the centre too.", "Densities of states are of both spins, and are converged to about 5%, except beside narrow peaks and in dips. Those at the Fermi level are averaged over about 0.1 eV, so beside a steep edge they take in its tail.", "The rest of the states lies in shells that aren't named, such as most elements' outer s, or in no orbital, as between the atoms. Most metals' empty p shells aren't projected on, so their neighbours' counts and shares take in part of that weight.", "The d shell of Y is wide enough to take in part of the neighbours' states, so its weight in the filled states and at the Fermi level can be too high.", "These states are calculated without spin–orbit coupling, which would split Bi 6p and Pt 5d."], "structure": {"cell": {"a": 7.843, "c": 13.654}, "sites": [["Y", "4c", 0, 0, 0], ["Y", "16l", 0.1555, 0.6555, 0.1361], ["Pt", "8h", 0.3609, 0.8609, 0], ["Bi", "4a", 0, 0, 0.25]], "relaxed_in": "r²SCAN", "starting_structure": "a calculated one from the Materials Project"}, "values": {"filled_shells": {"Y 4d": {"electrons_per_atom": 2.0, "centre_eV": -2.05, "lower_mark_eV": -4.5, "upper_mark_eV": -0.2}, "Pt 5d": {"electrons_per_atom": 8.9, "centre_eV": -3.65, "lower_mark_eV": -4.3, "upper_mark_eV": -2.8}, "Bi 6s": {"electrons_per_atom": 1.6, "centre_eV": -11.38, "lower_mark_eV": -11.5, "upper_mark_eV": -10.3}, "Bi 6p": {"electrons_per_atom": 3.9, "centre_eV": -3.0, "lower_mark_eV": -4.3, "upper_mark_eV": -1.5}}, "states_at_the_fermi_level_per_eV_per_atom": 0.8, "mean_states_per_eV_per_atom_in_ranges_from_the_fermi_level": {"−1.5 to 0 eV": 0.65, "−0.3 to 0 eV": 0.91, "0 to 0.3 eV": 0.86, "0 to 1.5 eV": 0.96}, "shares_at_the_fermi_level_percent": {"Y 4d": 75, "Pt 5d": 4, "Bi 6p": 2, "the rest": 18}, "states_at_the_fermi_level_per_eV_per_atom_of_its_element": {"Y 4d": 0.97, "Pt 5d": 0.14, "Bi 6s": 0.017, "Bi 6p": 0.15}}, "ground_state": {"method": "r²SCAN", "program": "our DFT code", "energy_above_hull_meV_per_atom": 8, "magnetic_order": "none"}, "notes_on_the_results": {"notes": ["Within 1.5 eV of the Fermi level the density of states, per eV and atom and averaged over about 0.1 eV, is highest (1.24) at +0.75 eV. Within 1.5 eV of the Fermi level it is lowest (0.18) at the lower end of that range."]}, "run_times": {"this_property": ["Our DFT code, r²SCAN single point with density of states (16 atoms, 5×5×5 k-mesh, 10×10×10 k-mesh for the density of states): 30 s on 16 vCPUs (AMD EPYC)."]}}